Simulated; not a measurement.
{"formula": "La2Pd3Zn6", "space_group": "P-62m", "property": "Bader charges", "method": {"name": "r²SCAN, with Bader's analysis of the density", "program": "our DFT code", "known_error": "In our tests on over 100 crystals, our DFT code's and VASP's mean charges of an element differed by 0.01 e in the median, and by about 0.3 e at most, in perchlorates, where our DFT code's match a calculation with all the electrons."}, "notes": ["Sites are numbered by element in the order of the structure's list, and are given only where an element's atoms differ by 0.05 e or more.", "A Bader charge is not an oxidation state: in a salt it's usually smaller, and in an alloy it also counts how the atoms share the space.", "Our own script averages the atoms' charges, and gives any maximum of the density on a bond between two like atoms of a non-metal or metalloid to those atoms.", "Electrons between the atoms, as in an electride, count as an atom's unless the density has a maximum there."], "values": {"mean_charges_e": {"La": 1.57, "Pd": -1.05, "Zn": 0.0}, "charges_of_unlike_sites_e": {"Zn1": -0.07, "Zn2": 0.07}, "mean_basin_volumes_Å3": {"La": 21.9, "Pd": 22.8, "Zn": 16.2}}, "structure": {"cell": {"a": 7.737, "c": 4.045}, "sites": [["La", "2c", "1/3", "2/3", 0], ["Pd", "3g", 0.3919, 0, 0.5], ["Zn", "3f", 0.1881, 0, 0], ["Zn", "3g", 0.7286, 0, 0.5]], "relaxed_in": "r²SCAN", "starting_structure": "a calculated one from the Alexandria database"}, "ground_state": {"method": "r²SCAN", "program": "our DFT code", "energy_above_hull_meV_per_atom": 65, "magnetic_order": "none"}, "run_times": {"this_property": ["Our DFT code, r²SCAN single point with Bader charges (11 atoms, 588 k-points): 41 s on 4 vCPUs (AMD EPYC)."]}}